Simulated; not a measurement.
{"formula": "AgPuH2Cl8", "space_group": "P-1", "property": "effective masses", "method": {"name": "r²SCAN+rVV10 without spin–orbit coupling or phonons, as the bare bands' conductivity masses, averaged over each edge's carriers at 300 K", "program": "The DFT code and BoltzTraP2 26.3.1"}, "notes": ["A carrier's mass is the harmonic mean over directions.", "The distance to the next band is the least at one k-point, among the states within 0.1 eV of the edge.", "A density-of-states mass is that of one band with both spins which would hold as many carriers.", "The moments are held in their order, which a real crystal may have lost at 300 K. Another order, even of nearly the same energy, can halve or double a heavy mass.", "Values are capped at 50 mₑ. A heavier mass is only rough, and the interpolation's noise can make it far too light.", "In reality an actinide's 5f bands are much changed by spin–orbit coupling and by correlation, which are left out, so the figures for any edge that is made of them are only a rough guide.", "Coordinates of k are in the reciprocal axes of the conventional cell.", "The remaining notes are on the crystal's structure and ground state.", "A partly filled 5f shell has several states in r²SCAN, and a calculation can end in one that is up to 0.1 eV per atom above the lowest, with another gap and another ranking of the magnetic orders.", "r²SCAN puts the filled 5f levels of plutonium too high and the empty ones too low, so the real gap may be much wider than r²SCAN's, as it was by 1.5 to 2 eV in our tests of three dioxides.", "With spin–orbit coupling a gap in r²SCAN+rVV10 is usually too narrow, so it needn't be nearer the real one than the gap without.", "r²SCAN+rVV10 can choose the wrong magnetic order, or give one to a crystal that really has none."], "caution": "Some of these results are doubtful; see the notes after them.", "structure": {"cell": {"a": 6.125, "b": 6.587, "c": 7.163, "alpha": 89.43, "beta": 89.77, "gamma": 87.9}, "sites": [["Ag", "1a", 0, 0, 0], ["Pu", "1b", 0, 0, 0.5], ["H", "2i", 0.2655, 0.3577, 0.1786], ["Cl", "2i", 0.2482, 0.835, 0.2427], ["Cl", "2i", 0.2495, 0.838, 0.7586], ["Cl", "2i", 0.2429, 0.3074, 0.4917], ["Cl", "2i", 0.2624, 0.3509, -0.0032]], "relaxed_in": "r²SCAN+rVV10", "starting_structure": "a calculated one from the Alexandria database"}, "values": {"electron_mass_mₑ": 12, "electron_masses_by_direction_mₑ": {"at 24° from [10−1]": 7.3, "at 16° from [101]": 9.0, "normal to the ac plane": "over 50"}, "electron_density_of_states_mass_mₑ": 6.4, "effective_density_of_conduction_states_at_300_K_per_cm3": 4.1e+20, "conduction_bottom_at": "zone-boundary point k = (0, 0, 0.5)", "distance_to_the_next_conduction_band_of_its_spin_eV": 0.56, "distance_to_the_conduction_bottom_of_the_other_spin_eV": 1.79, "hole_mass_mₑ": 4.9, "hole_masses_by_direction_mₑ": {"at 2° from [110]": 2.9, "at 2° from the normal to the ab plane": 4.2, "at 4° from [1−10]": 41}, "hole_density_of_states_mass_mₑ": 8.8, "effective_density_of_valence_states_at_300_K_per_cm3": 6.6e+20, "valence_top_at": "zone-boundary point k = (0.5, 0, 0.5)", "distance_to_the_next_valence_band_of_its_spin_eV": 0.0, "distance_to_the_valence_top_of_the_other_spin_eV": 0.03}, "ground_state": {"method": "r²SCAN+rVV10", "program": "dft", "energy_above_hull_meV_per_atom": 33, "magnetic_order": "ferrimagnetic", "kind_of_order_is_decided_in_this_method": false}, "notes_on_the_results": {"notes": ["Electrons, whose edge lies at the zone-boundary point k = (0, 0, 0.5): 7.30 mₑ at 24° from [10−1], 8.98 at 16° from [101] and 110 normal to the ac plane, with a harmonic mean of 11.7. Their density-of-states mass, that of one band with both spins which would hold as many carriers as all their valleys do, is 6.40 mₑ. At the edge's own wavevector, the next band of its spin lies 0.78 eV higher. Among the states within 0.1 eV of the edge, that vertical distance falls to about 0.56 eV. The other spin's edge lies about 1.79 eV higher.", "The valence band comes within 0.02 eV of its top at the zone-boundary point k = (0, 0, 0.5) too.", "HSE06 puts a band edge in another valley, so the masses may differ from these.", "The gap of these bands, 0.57 eV, is well under HSE06's, 1.37, so their edges may be other states than the real ones, or have other shapes.", "The remaining notes are on the crystal's structure and ground state.", "The ground state's moments on plutonium are the spins alone, without the orbital moments that spin–orbit coupling brings. The real moments on plutonium, and their order, may be quite different, or they may vanish.", "The magnetic order is undecided, since the lowest states are too close to rank with confidence."], "on_the_method": {"known_error": "We have no test on magnets or on bands as narrow as its electrons' and holes', whose masses depend strongly on the functional, and whose real carriers often hop as small polarons."}}, "run_times": {"this_property": ["r²SCAN+rVV10 single point with band energies, 5 runs (12 atoms, 144 k-points, spin-polarised): from 63 s (bands at 320 k-points) to 3.9 min (bands at 290 k-points) on 16 vCPUs, summing to 14 min.", "BoltzTraP2, band interpolation and Boltzmann transport (12 atoms, 8 bands, 627 irreducible k-points): 12 s on 4 vCPUs (Intel Xeon).", "Together these used 3.6 vCPU-hours."]}}